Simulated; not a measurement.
{"material": "amorphous Hf₅₁Zr₂₄La₁₈Y₇ oxide", "family": "amorphous high-κ oxides", "design": {"base": "Hf", "second": "Y", "second_percent": 7, "third": "Zr", "third_percent": 24, "fourth": "La", "fourth_percent": 18, "nitrogen": 0}, "nominal_atomic_percent": {"Hf": 17.74, "La": 6.26, "O": 65.22, "Y": 2.43, "Zr": 8.35}, "method": "One cell of this glass, which learned potentials quenched from the melt and DFT then relaxed. One cell's values scatter about the glass's. Springs kept the hot anions from pairing. So fast a quench leaves more disorder than a real glass has, and the composition may really crystallise or unmix. VASP then calculated the cells in r²SCAN+rVV10 at one k-point, without spin. A cell counts as relaxed if no force is over 0.15 eV/Å. A learned potential proposes how the ions follow a strain or a field, and directions in which it slides are pinned. That can leave one cell's modulus a fifth too high. The moduli are Voigt's averages, an upper bound. Neighbours are counted within 1.32 times the cation's usual distance to its three nearest anions, and their means are over the cations. The mean bond length averages each kind of bond's median. The formation energy is from the elements' crystals and molecules, whose runs had their own cutoff and k-meshes, with no correction. The electrons' responses are plain r²SCAN's. The spectrum is of independent electrons on a finer mesh, with the empty bands raised by HSE06's shift. Tauc's line is fitted where α is 30,000 to 200,000 per cm, and no gap is given where it ends well below the cells' lowest transitions. The index is at 633 nm, from ε∞ in a finite field, with that spectrum's dispersion.", "check_against_measurements": {"summary": "Against measurements on dense films and bulk glasses of oxides and oxynitrides, this method's mean error, and its root-mean-square error in a change, were: density 1% low and 5% (45 cases); Young's modulus 18% low and 21% (29 cases); index 1% high and 3% (34 cases); dielectric constant κ 3% low and 37% (76 cases); Tauc gap 13% low and 23% (31 cases, and 1 with no value). Over amorphous materials of all sorts, they were 1% high and 2% for 50 bond lengths, and 1% high and 13% for 53 coordination numbers. No formation energy or thermal conductivity was compared.", "properties": {"density": {"bar": "met", "least_change_taken_as_resolved": "12%"}, "Young's modulus": {"bar": "missed, with an error in a change of 21% (23% among films), against a bar of 11% and 64% for predicting no change", "least_change_taken_as_resolved": "26%"}, "refractive index": {"bar": "missed, with an error in a change of 4.1% among films, against a bar of 3.5% and 19% for predicting no change", "least_change_taken_as_resolved": "7%"}, "dielectric constant κ": {"bar": "missed, with an error in a change of 37% (45% among films), against a bar of 15% and 90% for predicting no change", "least_change_taken_as_resolved": "57%"}, "Tauc gap": {"bar": "missed, with an error in a change of 23%, against a bar of 9% and 39% for predicting no change", "least_change_taken_as_resolved": "26%"}, "mean bond length": {"bar": "missed, with an error in a change of 2.7% among films, against a bar of 2% and 22% for predicting no change", "least_change_taken_as_resolved": "4%"}, "mean coordination number": {"bar": "missed, with an error in a change of 13% (15% among films), against a bar of 10% and 69% for predicting no change", "least_change_taken_as_resolved": "17%"}}}, "atoms_in_the_cell": {"Hf": 18, "La": 6, "O": 64, "Y": 2, "Zr": 8}, "density_g_per_cm3": 7.885, "youngs_modulus_gpa": 152.646, "mean_coordination": 6.647, "mean_bond_length_angstrom": 2.211, "formation_energy_ev_per_atom": -3.756, "bulk_modulus_gpa": 143.638, "shear_modulus_gpa": 57.694, "failures": [], "structure_from_the_learned_potential": {"cubic_cell_side_angstrom": 10.81, "positions_angstrom": {"Hf": [[2.461, 10.103, 1.359], [2.547, 5.183, 8.096], [5.073, 3.278, 7.676], [1.54, 8.889, 6.709], [5.253, 8.863, 5.754], [4.878, 5.063, 1.874], [10.591, 9.638, 4.146], [10.204, 2.221, 5.008], [8.779, 1.11, 8.462], [0.27, 5.954, 5.401], [1.341, 4.018, 2.272], [5.413, 8.413, 1.588], [0.046, 3.918, 10.11], [7.953, 7.724, 3.608], [8.484, 8.441, 7.096], [5.76, 1.201, 1.555], [10.675, 6.965, 8.893], [5.653, 5.725, 5.38]], "La": [[8.462, 4.467, 7.204], [8.449, 4.268, 3.031], [3.348, 0.672, 4.233], [6.89, 3.552, 10.447], [9.763, 1.206, 1.39], [4.447, 10.346, 9.161]], "O": [[1.434, 8.19, 9.811], [8.038, 10.335, 7.534], [3.963, 4.044, 9.173], [7.889, 7.611, 8.851], [7.21, 5.898, 4.142], [0.076, 0.909, 8.602], [3.661, 1.717, 8.204], [1.354, 6.891, 7.306], [9.659, 5.185, 9.1], [0.465, 10.262, 0.895], [7.303, 7.593, 1.698], [5.404, 1.344, 10.345], [0.979, 7.87, 4.827], [3.644, 6.721, 8.887], [2.826, 4.974, 1.113], [4.184, 7.126, 5.142], [2.374, 0.286, 10.303], [8.934, 8.772, 5.105], [5.014, 6.423, 0.186], [7.588, 2.13, 1.472], [1.063, 2.71, 0.659], [0.45, 10.337, 5.913], [1.674, 5.362, 3.853], [6.424, 3.891, 6.026], [10.41, 8.846, 8.054], [1.625, 9.946, 3.285], [6.717, 7.327, 6.367], [2.582, 2.854, 3.348], [1.334, 5.659, 9.75], [1.58, 4.651, 6.332], [5.514, 1.627, 3.534], [9.778, 6.356, 3.512], [3.598, 0.888, 1.712], [6.378, 5.063, 8.525], [10.532, 3.029, 3.065], [4.118, 4.904, 6.689], [9.895, 4.296, 5.277], [9.873, 7.546, 10.739], [4.882, 3.22, 1.094], [3.185, 9.332, 5.514], [9.227, 2.68, 10.01], [5.597, 0.033, 5.771], [5.078, 8.633, 7.758], [6.851, 4.874, 1.503], [9.652, 6.61, 6.82], [4.628, 4.698, 3.919], [9.981, 0.623, 3.724], [6.227, 8.614, 3.935], [3.976, 9.416, 2.849], [9.164, 10.663, 10.148], [6.919, 2.287, 8.101], [9.5, 2.235, 6.927], [5.99, 8.652, 10.274], [6.498, 10.188, 1.467], [3.67, 8.815, 0.346], [10.594, 5.043, 1.162], [9.555, 8.748, 2.509], [1.475, 2.075, 5.659], [2.192, 10.266, 7.971], [4.18, 6.947, 2.465], [8.159, 2.331, 4.533], [1.434, 3.291, 8.706], [1.684, 7.638, 1.824], [4.303, 2.468, 5.799]], "Y": [[3.24, 2.432, 10.598], [8.078, 8.853, 10.801]], "Zr": [[6.366, 1.838, 5.244], [1.705, 1.503, 7.592], [0.568, 10.054, 9.697], [2.864, 7.926, 3.712], [5.768, 7.057, 8.982], [10.579, 7.099, 1.739], [2.895, 6.868, 0.017], [2.97, 3.931, 5.002]]}}, "structure_relaxed_by_dft": {"cubic_cell_side_angstrom": 10.798, "positions_angstrom": {"Hf": [[2.451, 10.069, 1.363], [2.553, 5.184, 8.09], [5.06, 3.251, 7.668], [1.498, 8.896, 6.699], [5.223, 8.838, 5.751], [4.86, 5.041, 1.882], [10.562, 9.646, 4.132], [10.206, 2.201, 4.992], [8.772, 1.12, 8.454], [0.259, 5.947, 5.383], [1.345, 4.024, 2.268], [5.416, 8.398, 1.62], [0.052, 3.92, 10.089], [7.948, 7.702, 3.615], [8.466, 8.427, 7.088], [5.758, 1.211, 1.553], [10.668, 6.956, 8.877], [5.652, 5.712, 5.388]], "La": [[8.456, 4.444, 7.181], [8.442, 4.252, 3.031], [3.361, 0.667, 4.221], [6.874, 3.564, 10.434], [9.766, 1.229, 1.368], [4.432, 10.319, 9.162]], "O": [[1.453, 8.189, 9.806], [8.032, 10.328, 7.513], [3.969, 4.03, 9.167], [7.886, 7.606, 8.842], [7.22, 5.873, 4.165], [0.077, 0.916, 8.625], [3.633, 1.713, 8.182], [1.37, 6.895, 7.307], [9.66, 5.184, 9.066], [0.449, 10.249, 0.904], [7.311, 7.567, 1.699], [5.402, 1.346, 10.318], [0.942, 7.887, 4.834], [3.65, 6.707, 8.892], [2.826, 4.957, 1.104], [4.169, 7.096, 5.127], [2.366, 0.269, 10.309], [8.915, 8.774, 5.098], [5.021, 6.398, 0.188], [7.589, 2.14, 1.476], [1.062, 2.714, 0.655], [0.441, 10.389, 5.895], [1.686, 5.387, 3.842], [6.41, 3.876, 6.026], [10.407, 8.839, 8.018], [1.614, 9.95, 3.288], [6.713, 7.324, 6.339], [2.597, 2.874, 3.319], [1.335, 5.654, 9.744], [1.582, 4.66, 6.325], [5.532, 1.622, 3.529], [9.773, 6.351, 3.514], [3.612, 0.865, 1.719], [6.376, 5.059, 8.501], [10.541, 3.027, 3.07], [4.111, 4.883, 6.685], [9.901, 4.282, 5.266], [9.878, 7.579, 10.704], [4.879, 3.198, 1.098], [3.165, 9.3, 5.512], [9.202, 2.695, 9.985], [5.551, 0.016, 5.747], [5.072, 8.607, 7.746], [6.831, 4.866, 1.518], [9.646, 6.606, 6.798], [4.646, 4.692, 3.917], [9.93, 0.632, 3.696], [6.197, 8.567, 3.912], [3.952, 9.378, 2.856], [9.145, 10.659, 10.13], [6.93, 2.278, 8.079], [9.54, 2.22, 6.923], [5.985, 8.641, 10.272], [6.485, 10.173, 1.474], [3.686, 8.799, 0.359], [10.576, 5.04, 1.151], [9.541, 8.739, 2.506], [1.496, 2.107, 5.623], [2.168, 10.26, 7.962], [4.144, 6.923, 2.439], [8.155, 2.347, 4.557], [1.434, 3.292, 8.688], [1.669, 7.646, 1.823], [4.301, 2.463, 5.788]], "Y": [[3.23, 2.417, 10.586], [8.061, 8.858, 0.008]], "Zr": [[6.365, 1.824, 5.249], [1.678, 1.503, 7.563], [0.55, 10.032, 9.694], [2.835, 7.898, 3.722], [5.763, 7.035, 8.993], [10.557, 7.1, 1.722], [2.905, 6.862, 0.035], [2.964, 3.926, 4.997]]}}, "run_times": ["melt and quench on the learned potential PET-MAD-S 1.6 (with VASP's single points, to correct its pressure), 6 runs (98 to 103 atoms): 4,274 to 8,257 s each on 4 vCPUs (AMD EPYC, Intel Xeon).", "r²SCAN+rVV10 relaxation in VASP, 6 runs (98 to 103 atoms): 377 to 4,743 s each on 16 vCPUs (AMD EPYC, Intel Xeon).", "r²SCAN response to a field in VASP, 4 runs (98 to 103 atoms): 2,362 to 3,726 s each on 16 vCPUs (AMD EPYC, Intel Xeon).", "r²SCAN+rVV10 force constants in VASP, 4 runs (98 to 103 atoms): 761 to 1,417 s each on 16 vCPUs (AMD EPYC, Intel Xeon).", "r²SCAN+rVV10 elastic constants in VASP, 6 runs (98 to 103 atoms): 1,256 to 1,651 s each on 16 vCPUs (AMD EPYC, Intel Xeon).", "HSE06 levels in VASP, 4 runs (98 to 103 atoms): 306 to 360 s each on 16 vCPUs (AMD EPYC, Intel Xeon).", "r²SCAN optical spectrum in VASP, 4 runs (98 to 103 atoms): 816 to 1,203 s each on 16 vCPUs (AMD EPYC, Intel Xeon)."]}